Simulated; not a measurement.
{"formula": "Zr2NiZn3", "space_group": "P6_3/mmc", "property": "plasma frequency and Fermi velocity", "method": {"name": "r²SCAN", "program": "The DFT code and BoltzTraP2 26.3.1", "known_error": "In our tests on 28 metals, its plasma frequencies missed the measured ones by 13% in the median and were mostly too high, most of all in the magnets Fe and FeSn, at 1.7 and 2.6 times the measured."}, "notes": ["BoltzTraP2 interpolated the bands from 1524 irreducible k-points. The sums over the Fermi surface are at 300 K, without spin–orbit coupling. The plasma frequency is Drude's, unscreened. All electrons are taken to have one mean free path λ, which isn't calculated. Correlations that make electrons heavier are left out.", "These are the figures of the magnetic order that is given, and can change much with that order.", "The remaining notes are on the crystal's structure and ground state.", "r²SCAN can give a metal moments that are too large, or that the real one lacks, and can choose the wrong order."], "structure": {"cell": {"a": 5.135, "c": 8.311}, "sites": [["Zr", "4f", "1/3", "2/3", 0.0591], ["Ni", "2a", 0, 0, 0], ["Zn", "6h", 0.8344, 0.6688, 0.25]], "relaxed_in": "r²SCAN", "starting_structure": "a calculated one from the Alexandria database"}, "values": {"plasma_frequency_eV": 3.62, "rms_fermi_velocity_1e5_m_per_s": 3.2, "resistivity_times_mean_free_path_1e-16_ohm_m2": 13.7, "lowest_plasma_frequency_eV": 2.95, "highest_plasma_frequency_eV": 3.92, "resistivity_times_mean_free_path_along_best_axis_1e-16_ohm_m2": 11.9, "resistivity_times_mean_free_path_along_worst_axis_1e-16_ohm_m2": 19.2, "spin_polarisation_of_current_percent": -18}, "ground_state": {"method": "r²SCAN", "program": "dft", "energy_above_hull_meV_per_atom": 59, "magnetic_order": "ferromagnetic"}, "notes_on_the_results": {"notes": ["The plasma frequency is 3.92 eV in the ab plane and 2.95 along c, with a root mean square of 3.62.", "The resistivity times λ is 11.9 × 10⁻¹⁶ Ω m² in the ab plane and 19.2 along c, with a harmonic mean of 13.7.", "The mean plasma frequency is 2.33 eV for the majority spin and 2.78 eV for the minority spin, which add in squares. In these sums the two spins have 0.51 and 0.27 states per eV and atom, with root-mean-square velocities of 2.54 and 4.17 × 10⁵ m/s. With one relaxation time, the current's spin polarisation is 18%, in favour of the minority spin."]}, "run_times": {"this_property": ["r²SCAN single point with band energies, 11 runs (12 atoms, 864 k-points, spin-polarised): from 23 s (bands at 48 k-points) to 56 s (bands at 320 k-points) on 16 vCPUs (AMD EPYC), summing to 7.3 min.", "BoltzTraP2, band interpolation and Boltzmann transport, 5 runs (12 atoms): from 6 s (16 bands, 222 irreducible k-points) to 27 s (17 bands, 1,524 irreducible k-points) on 4 vCPUs (Intel Xeon), summing to 56 s.", "Together these used 2.0 vCPU-hours."]}}